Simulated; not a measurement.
{"formula": "Zr3Zn4Al2", "space_group": "C2/m", "property": "electric field gradients and quadrupole couplings", "method": {"name": "r²SCAN", "program": "dft", "known_error": "In our tests on 74 crystals, 83 quadrupole couplings of various elements lay typically 10% from the measured ones, and within 25% four times in five, though small ones can be far off."}, "notes": ["The gradients are for atoms at rest. Vzz is the tensor's principal value of largest size. A coupling is the size of eQVzz/h, for the isotope's tabulated quadrupole moment Q (Stone, IAEA, INDC(NDS)-0833, 2021). A site's number counts its element's sites in the structure's order."], "caution": "Some of these results are doubtful; see the notes after them.", "values": {"sites": {"Zr1": {"Vzz_1e21_V_per_m2": -11.7, "asymmetry": 0.0, "isotope": "91Zr", "quadrupole_coupling_size_MHz": 49.9, "highest_NQR_line_MHz": 15.0}, "Zr2": {"Vzz_1e21_V_per_m2": -11.9, "asymmetry": 0.02, "isotope": "91Zr", "quadrupole_coupling_size_MHz": 50.7, "highest_NQR_line_MHz": 15.2}, "Zn1": {"Vzz_1e21_V_per_m2": 3.63, "asymmetry": 0.16, "isotope": "67Zn", "quadrupole_coupling_size_MHz": 10.7, "highest_NQR_line_MHz": 3.2}, "Zn2": {"Vzz_1e21_V_per_m2": 4.25, "asymmetry": 0.33, "isotope": "67Zn", "quadrupole_coupling_size_MHz": 12.5, "highest_NQR_line_MHz": 3.69}, "Al": {"Vzz_1e21_V_per_m2": 2.17, "asymmetry": 0.11, "Vzz_axis": "at 87° to its shortest bond (to Zn)", "isotope": "27Al", "quadrupole_coupling_size_MHz": 7.67, "highest_NQR_line_MHz": 2.3}}}, "structure": {"cell": {"a": 9.88, "b": 4.302, "c": 8.132, "beta": 115.59}, "sites": [["Zr", "2a", 0, 0, 0], ["Zr", "4i", 0.3345, 0, 0.3317], ["Zn", "4i", 0.0586, 0, 0.3939], ["Zn", "4i", 0.2803, 0, 0.9494], ["Al", "4i", 0.388, 0, 0.7222]], "relaxed_in": "r²SCAN", "starting_structure": "a calculated one from the Alexandria database"}, "ground_state": {"method": "r²SCAN", "program": "dft", "energy_above_hull_meV_per_atom": 12, "magnetic_order": "none"}, "notes_on_the_results": {"notes": ["By Löwdin's projections, Al's p orbital along the axis of Vzz holds 0.98 electrons, and the two across it 1.04 each on average. These counts move charge from anions to cations, so they compare only between sites with like neighbours, and to about 0.03 electron. In our tests an imbalance of under 0.2 electron followed the gradient poorly.", "At Zr1, Zr2, Zn1 and Zn2, a coarser mesh of k-points may change the gradient by up to a quarter, or by 0.04 × 10²¹ V/m² where it is small."]}, "run_times": {"this_property": ["r²SCAN single point with electric field gradients, 2 runs (9 atoms): 18 s (1,323 k-points) and 38 s (2,800 k-points) on 16 vCPUs (AMD EPYC).", "r²SCAN single point (9 atoms, 576 k-points): 13 s on 16 vCPUs (AMD EPYC).", "Together these used 18 vCPU-minutes."]}}